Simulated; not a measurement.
{"formula": "Sr2Rh4IrSb3", "space_group": "P-4m2", "property": "plasma frequency and Fermi velocity", "method": {"name": "r²SCAN", "program": "The DFT code and BoltzTraP2 26.3.1", "known_error": "In our tests on 28 metals, its plasma frequencies missed the measured ones by 13% in the median and were mostly too high, most of all in the magnets Fe and FeSn, at 1.7 and 2.6 times the measured."}, "notes": ["BoltzTraP2 interpolated the bands from 366 irreducible k-points. The sums over the Fermi surface are at 300 K, without spin–orbit coupling. The plasma frequency is Drude's, unscreened. All electrons are taken to have one mean free path λ, which isn't calculated. Correlations that make electrons heavier are left out.", "These are the figures of the magnetic order that is given, and can change much with that order."], "caution": "The crystal's structure or ground state is in some doubt; see the notes after the results.", "values": {"plasma_frequency_eV": 2.8, "rms_fermi_velocity_1e5_m_per_s": 3.48, "resistivity_times_mean_free_path_1e-16_ohm_m2": 24.0, "lowest_plasma_frequency_eV": 1.05, "highest_plasma_frequency_eV": 3.35, "resistivity_times_mean_free_path_along_best_axis_1e-16_ohm_m2": 17.1, "resistivity_times_mean_free_path_along_worst_axis_1e-16_ohm_m2": 122}, "structure": {"cell": {"a": 4.458, "c": 10.637}, "sites": [["Sr", "2g", 0, 0.5, 0.2544], ["Rh", "1a", 0, 0, 0], ["Rh", "1b", 0.5, 0.5, 0], ["Rh", "2g", 0, 0.5, 0.6209], ["Ir", "1c", 0.5, 0.5, 0.5], ["Sb", "1d", 0, 0, 0.5], ["Sb", "2g", 0, 0.5, 0.8667]], "relaxed_in": "r²SCAN", "starting_structure": "a calculated one from the Alexandria database"}, "ground_state": {"method": "r²SCAN", "program": "dft", "energy_above_hull_meV_per_atom": 36, "magnetic_order": "antiferromagnetic", "kind_of_order_is_decided_in_this_method": false}, "notes_on_the_results": {"notes": ["The plasma frequency is 3.35 eV in the ab plane and 1.05 along c, with a root mean square of 2.80. On their own k-mesh, these sums have 0.53 states per eV and atom at the Fermi level.", "The resistivity times λ is 17.1 × 10⁻¹⁶ Ω m² in the ab plane and 122 along c, with a harmonic mean of 24.0.", "The remaining notes are on the crystal's structure and ground state.", "The magnetic order is undecided, since the lowest states are too close to rank with confidence. Only some starts reach its moments, and DFT often gives such a metal moments that the real one lacks, so this one's may not be real."]}, "run_times": {"this_property": ["r²SCAN single point with band energies, 11 runs (20 atoms, 256 k-points, spin-polarised): from 74 s (bands at 40 k-points) to 3.4 min (bands at 160 k-points) on 16 vCPUs (AMD EPYC), summing to 31 min.", "BoltzTraP2, band interpolation and Boltzmann transport, 4 runs (20 atoms): from 5 s (34 bands, 40 irreducible k-points) to 8 s (38 bands, 366 irreducible k-points) on 4 vCPUs (AMD EPYC), summing to 25 s.", "Together these used 8.3 vCPU-hours."]}}